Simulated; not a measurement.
{"material": "amorphous Sc₀.₇Zr₀.₃O₁.₆₅ on GaN", "family": "amorphous insulators on GaN and silicon carbide", "design": {"channel": "GaN", "host": "Sc", "guest": "Zr", "share": 0.3, "nitrogen": 0}, "what": "one cell of amorphous Sc₀.₇Zr₀.₃O₁.₆₅", "formula": "Sc28Zr12O66", "method": "Quenched from the melt with the learned potential PET-MAD, which also gave the vibrations, and relaxed with its cell in r²SCAN (our DFT code). The gap with vibrations is from one snapshot, so its difference from the gap at rest is noisy. A gap is at Γ. It passes over one filled level for every 20 anions, and up to as many empty ones that are spread over fewer than ten atoms. The optical permittivity is from r²SCAN in VASP.", "check_against_measurements": {"summary": "Barriers for holes were compared with 18 photoemission values from three groups, mostly of simple oxides on GaN. A change of insulator within one group's values was 0.63 eV off, against 1.03 eV for predicting no change, but among the metal oxides alone it was hardly better than predicting no change. Barriers for electrons failed the same check (1.6 eV off, no better than no change), and oxynitrides, the interface's own dipole and the other properties are unchecked.", "properties": {"barrier for holes": {"bar": "missed, with an error in a change of 0.63 eV, where 0.5 was allowed and predicting no change gives 1.03", "least_change_taken_as_resolved": "0.65 eV"}}, "failed": {"barrier for electrons": "an error in a change of 1.63 eV, against a bar of 0.50 and 1.60 for predicting no change"}}, "known_limit": "Against 12 measured cases on GaN and SiC, ten of this method's conduction edges were within about 0.8 eV, as often high as low. MgO's was about 3 eV too low, and that of an oxide of Al and Ti 1.5 eV too high. So a change in the barrier for electrons between insulators was no better than predicting none.", "caveats": ["By our own rule, a cell is partly crystallised if its cations' strongest Bragg peak is over half a perfect crystal's. Glassy ones have 0.15 to 0.4 of it, and some lie between.", "The hybrid's gaps of these glasses can miss those of real films by about 2 eV either way. Silica's is 9.9 eV against a measured 8.9 (Afanas'ev and Stesmans, 2000), and MgO's barriers on GaN are 2.3 eV for holes and 0.1 for electrons, against a measured 1.2 and 2.8 (Supardan and colleagues, 2019)."], "quench_ps": 14.1, "partly_crystallised": false, "density_g_cm3": 4.01, "optical_permittivity_zz": 4.078, "gap_ev": {"r2scan": 4.21, "hse06": 5.397, "dielectric_dependent_pbe0": 6.115, "dielectric_dependent_pbe0_with_vibrations": 5.922}, "cations": {"Sc": {"anions_around": 5.75, "median_bond_angstrom": 2.122}, "Zr": {"anions_around": 6.25, "median_bond_angstrom": 2.127}}, "largest_force_left_ev_angstrom": 0.016, "structure_from_learned_potential": {"lattice_angstrom": [[11.198, 0.0, 0.0], [0.0, 11.198, 0.0], [0.0, 0.0, 11.198]], "sites_fractional": [["O", 0.9149, 0.1232, 0.7981], ["Zr", 0.5058, 0.964, 0.7397], ["O", 0.3746, 0.0895, 0.7152], ["O", 0.8466, 0.2046, 0.2599], ["Sc", 0.2915, 0.21, 0.6216], ["Sc", 0.1731, 0.5149, 0.6698], ["Sc", 0.5859, 0.8161, 0.2545], ["Sc", 0.5993, 0.3207, 0.0392], ["Sc", 0.793, 0.9434, 0.5606], ["Sc", 0.6825, 0.1067, 0.2695], ["O", 0.1339, 0.3603, 0.0749], ["O", 0.756, 0.6891, 0.9735], ["O", 0.7541, 0.7741, 0.5047], ["O", 0.818, 0.5844, 0.7774], ["O", 0.2734, 0.1725, 0.0843], ["O", 0.5165, 0.0017, 0.9036], ["O", 0.4447, 0.6579, 0.8928], ["Sc", 0.7761, 0.5454, 0.0981], ["O", 0.6251, 0.9531, 0.3783], ["O", 0.6021, 0.5182, 0.073], ["O", 0.2038, 0.6974, 0.3436], ["O", 0.6507, 0.0373, 0.6292], ["O", 0.3456, 0.524, 0.7358], ["Sc", 0.2689, 0.0692, 0.2315], ["O", 0.7777, 0.9961, 0.1589], ["O", 0.2786, 0.2859, 0.3155], ["O", 0.0008, 0.3736, 0.3205], ["O", 0.3499, 0.8664, 0.79], ["O", 0.1318, 0.1832, 0.5296], ["O", 0.9722, 0.201, 0.0382], ["O", 0.7801, 0.9125, 0.905], ["O", 0.1533, 0.0063, 0.9437], ["Sc", 0.569, 0.6919, 0.006], ["Zr", 0.0362, 0.7669, 0.3131], ["Zr", 0.7748, 0.628, 0.3823], ["Zr", 0.1204, 0.8382, 0.0255], ["O", 0.3834, 0.3912, 0.9806], ["O", 0.959, 0.9346, 0.319], ["O", 0.964, 0.9492, 0.0364], ["Zr", 0.965, 0.3595, 0.1416], ["O", 0.786, 0.3612, 0.05], ["Sc", 0.141, 0.3354, 0.4242], ["Zr", 0.9879, 0.2137, 0.6594], ["O", 0.3311, 0.529, 0.2062], ["O", 0.9504, 0.5176, 0.0486], ["O", 0.2781, 0.3848, 0.5611], ["O", 0.5921, 0.6641, 0.367], ["Sc", 0.4518, 0.0057, 0.4337], ["Sc", 0.9522, 0.956, 0.841], ["O", 0.5988, 0.7965, 0.7239], ["Zr", 0.3107, 0.7179, 0.2001], ["Sc", 0.643, 0.2165, 0.5837], ["Sc", 0.2764, 0.8091, 0.473], ["O", 0.5655, 0.3498, 0.664], ["O", 0.4845, 0.4404, 0.4131], ["Sc", 0.1442, 0.1991, 0.9634], ["Zr", 0.074, 0.0234, 0.4402], ["O", 0.6115, 0.1621, 0.1225], ["Sc", 0.2367, 0.0013, 0.7893], ["O", 0.4837, 0.6928, 0.1619], ["O", 0.775, 0.4928, 0.5031], ["Sc", 0.5121, 0.5226, 0.247], ["Zr", 0.8795, 0.474, 0.6475], ["O", 0.025, 0.7673, 0.8726], ["O", 0.6742, 0.2055, 0.9066], ["O", 0.7717, 0.4744, 0.2686], ["Sc", 0.9458, 0.0694, 0.1822], ["Sc", 0.7596, 0.7568, 0.7932], ["O", 0.1632, 0.201, 0.7728], ["O", 0.8776, 0.8561, 0.6944], ["Sc", 0.3108, 0.5391, 0.9188], ["O", 0.0124, 0.6047, 0.6708], ["O", 0.1433, 0.5146, 0.8481], ["Sc", 0.6522, 0.0394, 0.9964], ["Sc", 0.3988, 0.7071, 0.7249], ["Zr", 0.8191, 0.8356, 0.0776], ["Sc", 0.8398, 0.2541, 0.9072], ["Sc", 0.0596, 0.7805, 0.6587], ["Sc", 0.461, 0.2678, 0.3564], ["O", 0.2358, 0.694, 0.0331], ["O", 0.4342, 0.8715, 0.5658], ["O", 0.0424, 0.3914, 0.5841], ["O", 0.7625, 0.7178, 0.2141], ["Sc", 0.8138, 0.3367, 0.3875], ["O", 0.9214, 0.3576, 0.785], ["O", 0.4903, 0.3473, 0.1933], ["Sc", 0.5755, 0.7642, 0.5227], ["O", 0.4951, 0.6276, 0.5911], ["O", 0.8266, 0.2813, 0.5782], ["O", 0.4401, 0.0964, 0.2832], ["O", 0.6541, 0.2369, 0.4017], ["Sc", 0.9856, 0.5856, 0.8808], ["O", 0.447, 0.1782, 0.5155], ["O", 0.0975, 0.1138, 0.2818], ["O", 0.2134, 0.8886, 0.177], ["O", 0.951, 0.6439, 0.3914], ["Zr", 0.4523, 0.4567, 0.5887], ["O", 0.0884, 0.8428, 0.4864], ["O", 0.9951, 0.7537, 0.136], ["Zr", 0.3067, 0.3536, 0.1392], ["O", 0.2309, 0.7027, 0.6249], ["O", 0.4098, 0.8281, 0.3327], ["O", 0.0939, 0.9504, 0.7062], ["O", 0.2595, 0.9924, 0.4265], ["O", 0.6201, 0.8584, 0.0801], ["O", 0.9265, 0.0664, 0.5426]]}, "structure_after_r2scan": {"lattice_angstrom": [[11.279, -0.034, -0.026], [-0.034, 11.145, -0.18], [-0.026, -0.18, 11.233]], "sites_fractional": [["O", 0.9218, 0.1235, 0.8037], ["Zr", 0.5065, 0.9664, 0.7369], ["O", 0.3762, 0.0908, 0.7136], ["O", 0.8465, 0.2048, 0.2635], ["Sc", 0.2908, 0.2145, 0.6303], ["Sc", 0.1707, 0.5125, 0.6637], ["Sc", 0.5906, 0.8151, 0.254], ["Sc", 0.6076, 0.3136, 0.0456], ["Sc", 0.792, 0.9447, 0.5715], ["Sc", 0.6864, 0.1043, 0.274], ["O", 0.1271, 0.363, 0.0846], ["O", 0.7561, 0.6869, 0.9727], ["O", 0.7518, 0.7795, 0.4999], ["O", 0.8182, 0.5869, 0.7726], ["O", 0.264, 0.1722, 0.0842], ["O", 0.5206, 0.9985, 0.9027], ["O", 0.447, 0.6588, 0.8891], ["Sc", 0.7772, 0.5473, 0.097], ["O", 0.6216, 0.9569, 0.3761], ["O", 0.6034, 0.5158, 0.075], ["O", 0.2039, 0.7024, 0.3359], ["O", 0.6494, 0.0429, 0.6314], ["O", 0.3426, 0.5246, 0.7312], ["Sc", 0.2651, 0.0796, 0.2352], ["O", 0.7832, 0.9923, 0.1669], ["O", 0.2817, 0.2798, 0.31], ["O", 0.0026, 0.3723, 0.3266], ["O", 0.3498, 0.8691, 0.7874], ["O", 0.1357, 0.1753, 0.5413], ["O", 0.9689, 0.2021, 0.0449], ["O", 0.7856, 0.9123, 0.9101], ["O", 0.1441, 0.0056, 0.9374], ["Sc", 0.5704, 0.6876, 0.0048], ["Zr", 0.0371, 0.7648, 0.31], ["Zr", 0.7776, 0.628, 0.3815], ["Zr", 0.1213, 0.8401, 0.0252], ["O", 0.3606, 0.3921, 0.9757], ["O", 0.9696, 0.9357, 0.3164], ["O", 0.9675, 0.9503, 0.0435], ["Zr", 0.9584, 0.3645, 0.1489], ["O", 0.7846, 0.359, 0.054], ["Sc", 0.1389, 0.309, 0.4149], ["Zr", 0.9891, 0.2137, 0.6634], ["O", 0.3295, 0.5337, 0.2058], ["O", 0.9466, 0.5152, 0.0428], ["O", 0.2753, 0.3811, 0.5562], ["O", 0.5953, 0.6607, 0.362], ["Sc", 0.4487, 0.0058, 0.4322], ["Sc", 0.959, 0.9561, 0.8457], ["O", 0.6031, 0.8001, 0.7168], ["Zr", 0.3129, 0.725, 0.1966], ["Sc", 0.6381, 0.2201, 0.58], ["Sc", 0.2763, 0.8073, 0.4738], ["O", 0.5668, 0.3594, 0.6589], ["O", 0.4817, 0.4415, 0.4078], ["Sc", 0.1371, 0.2012, 0.9658], ["Zr", 0.0758, 0.0181, 0.4494], ["O", 0.6146, 0.1572, 0.1284], ["Sc", 0.2377, 0.0035, 0.7884], ["O", 0.4837, 0.6943, 0.1582], ["O", 0.7769, 0.4946, 0.5001], ["Sc", 0.5065, 0.5251, 0.2447], ["Zr", 0.8782, 0.4694, 0.6462], ["O", 0.0259, 0.7671, 0.8723], ["O", 0.6771, 0.2003, 0.9117], ["O", 0.7948, 0.4734, 0.2638], ["Sc", 0.9486, 0.072, 0.189], ["Sc", 0.7594, 0.7578, 0.7943], ["O", 0.1646, 0.2028, 0.7771], ["O", 0.8781, 0.8549, 0.6978], ["Sc", 0.3058, 0.5433, 0.9141], ["O", 0.0115, 0.6008, 0.668], ["O", 0.1413, 0.5159, 0.8426], ["Sc", 0.6547, 0.0323, 0.9991], ["Sc", 0.3962, 0.707, 0.7234], ["Zr", 0.8239, 0.8341, 0.0791], ["Sc", 0.8412, 0.2534, 0.9096], ["Sc", 0.058, 0.7762, 0.6554], ["Sc", 0.4632, 0.2668, 0.3498], ["O", 0.2374, 0.6965, 0.0297], ["O", 0.435, 0.8738, 0.5648], ["O", 0.0403, 0.3827, 0.5877], ["O", 0.7657, 0.717, 0.2142], ["Sc", 0.8163, 0.3376, 0.3905], ["O", 0.9176, 0.3593, 0.7881], ["O", 0.485, 0.3471, 0.187], ["Sc", 0.5732, 0.7639, 0.5198], ["O", 0.4868, 0.63, 0.5839], ["O", 0.8247, 0.2813, 0.5777], ["O", 0.4356, 0.0923, 0.2817], ["O", 0.6535, 0.2417, 0.3994], ["Sc", 0.984, 0.583, 0.8784], ["O", 0.4479, 0.1834, 0.5131], ["O", 0.0956, 0.1291, 0.303], ["O", 0.2173, 0.8961, 0.1739], ["O", 0.951, 0.6487, 0.3935], ["Zr", 0.4481, 0.4567, 0.5826], ["O", 0.0886, 0.8383, 0.4866], ["O", 0.9981, 0.7519, 0.1325], ["Zr", 0.3012, 0.3584, 0.1369], ["O", 0.229, 0.7013, 0.6221], ["O", 0.4125, 0.8258, 0.3352], ["O", 0.0959, 0.9482, 0.7039], ["O", 0.259, 0.9891, 0.4285], ["O", 0.6241, 0.8565, 0.081], ["O", 0.927, 0.0639, 0.5477]]}, "run_times": ["r²SCAN and HSE06 on the channel's crystal in our DFT code (4 atoms): 11 s on 16 vCPUs (Intel Xeon).", "melt, quench and vibrations of the glass with PET-MAD, 6 runs (106 atoms): 1,448 to 1,593 s each on 4 vCPUs (AMD EPYC, Intel Xeon).", "r²SCAN relaxation of the glass in our DFT code, 6 runs (106 atoms): 140 to 406 s each on 16 vCPUs (AMD EPYC, Intel Xeon).", "levels of the glass in our DFT code, once with HSE06 and twice with dielectric-dependent PBE0, 6 runs (106 atoms): 230 to 471 s each on 16 vCPUs (AMD EPYC, Intel Xeon).", "melt and quench of the insulator on the channel with PET-MAD, 10 runs (283 atoms): 619 to 1,428 s each on 16 vCPUs (AMD EPYC, Intel Xeon).", "r²SCAN relaxation of the stack in our DFT code, 10 runs (373 atoms): 286 to 823 s each on 16 vCPUs (AMD EPYC, Intel Xeon)."]}